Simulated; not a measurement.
{"formula": "UNi2As2", "space_group": "P4/nmm", "property": "vacancy", "of": {"defect": "U vacancy", "charge": 0}, "method": {"name": "r²SCAN supercell, relaxed in a fixed cell", "program": "dft", "known_error": "In 25 pure metals the vacancy's energy was 0.3 eV from the measured one on average and up to 1.1 eV off; no alloy or metallic compound was checked, and of magnetic compounds only two oxides, whose O vacancies were 0.3 and 0.9 eV too high."}, "notes": ["It is in an antiferromagnetic supercell of 80 atoms that repeats every 11.8 Å.", "In the compound the chemical potential of U is at most its element's, and wherever it is lower, the vacancy costs less by as much.", "The values leave out spin–orbit coupling.", "The remaining notes are on the crystal's structure and ground state.", "A real form can lie above another if it is made at high pressure or temperature. DFT can also misrank two forms, as r²SCAN puts rutile above anatase, and hcp Co above bcc.", "A partly filled 5f shell has several states in r²SCAN, and a calculation can end in one that is up to 0.1 eV per atom above the lowest, with another gap and another ranking of the magnetic orders. In our tests, r²SCAN's volumes for metals with moments on uranium ran from 4% too small to 7% too large.", "DFT can miss strong correlation in the 5f bands of uranium, so the real states at the Fermi level may be quite different.", "r²SCAN can give a metal moments that are too large, or that the real one lacks, and can choose the wrong order."], "caution": "Some of these results are doubtful; see the notes after them.", "values": {"formation_energy_with_its_atom_put_in_its_element_eV": 2.89, "the_same_with_no_atom_moved_eV": 3.15, "element_as": "α-U (space group Cmcm)", "change_of_net_moment_muB": 2.2}, "structure": {"origin_choice": 2, "cell": {"a": 4.195, "c": 9.189}, "sites": [["U", "2c", 0.25, 0.25, 0.2471], ["Ni", "2a", 0.75, 0.25, 0], ["Ni", "2c", 0.25, 0.25, 0.6167], ["As", "2b", 0.75, 0.25, 0.5], ["As", "2c", 0.25, 0.25, 0.8701]], "relaxed_in": "r²SCAN", "starting_structure": "a calculated one from the Materials Project"}, "ground_state": {"method": "r²SCAN", "program": "dft", "energy_above_hull_meV_per_atom": 24, "magnetic_order": "antiferromagnetic", "kind_of_order_is_decided_in_this_method": false}, "notes_on_the_results": {"notes": ["Relaxing moves the nearest atoms: 9 Ni by 0.05 Å outwards on average; 9 As by 0.05 Å inwards on average.", "A learned potential (PET-OMat) gave DFT its first guess. It finds the crystal itself ready to distort, which may be its own error, so it didn't look for other minima, and one may be lower.", "The supercell may have ended in another state of the 5f electrons than the perfect crystal, which would shift this energy.", "The remaining notes are on the crystal's structure and ground state.", "The crystal lies 24 meV per atom above another structure of this formula, one built by analogy with a form of ThNi₂P₂, in space group Pnma.", "The ground state's moments on uranium are the spins alone, without the orbital moments that spin–orbit coupling brings. The real moments on uranium, and their order, may be quite different, and in many such metals they vanish.", "The magnetic order is undecided, since the lowest states are too close to rank with confidence.", "In its magnetic order, a distortion strains the crystal by up to 0.6%, which is averaged out in the structure that is given.", "Spin–orbit coupling takes the ground state's density of states at the Fermi level from 0.52 to 0.64 per eV per atom."]}, "run_times": {"this_property": ["The learned potential PET-OMat, relaxations of a supercell with a vacancy (79 atoms, 1 defect position): 47 s on 16 vCPUs (Intel Xeon).", "r²SCAN relaxation in a fixed cell, with its SCF unconverged (79 atoms, 16 k-points, spin-polarised): 39 min on 16 vCPUs (AMD EPYC).", "r²SCAN relaxation in a fixed cell (79 atoms, 16 k-points, spin-polarised, 5 steps): 2.8 h on 32 vCPUs (Intel Xeon).", "r²SCAN relaxation in a fixed cell (80 atoms, 16 k-points, spin-polarised, 7 steps): 2.2 h on 16 vCPUs (Intel Xeon).", "r²SCAN single point (20 atoms, 500 k-points, spin-polarised): 3.5 min on 16 vCPUs (AMD EPYC).", "r²SCAN single point (20 atoms, 64 k-points, spin-polarised): 2.4 min on 4 vCPUs (AMD EPYC).", "r²SCAN single point, 3 runs (spin-polarised): from 1.7 h (79 atoms, 16 k-points) to 4.0 h (80 atoms, 5×5×5 k-mesh) on 32 vCPUs (Intel Xeon), summing to 8.4 h.", "r²SCAN single point, with its SCF unconverged (79 atoms, 16 k-points, spin-polarised): 33 min on 16 vCPUs (AMD EPYC).", "r²SCAN single point, with its SCF unconverged (79 atoms, 5×5×5 k-mesh, spin-polarised): 2.9 h on 32 vCPUs (Intel Xeon).", "r²SCAN single point, out of memory (79 atoms, 5×5×5 k-mesh, spin-polarised): 4 s on 32 vCPUs (Intel Xeon).", "Together these used 507 vCPU-hours.", "Its runs, timed or not, include those on the perfect crystal, but not any shared ones behind its element's energy."]}}